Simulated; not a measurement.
{"formula": "Li4VBr6F", "space_group": "Cm", "property": "magnetic ground state among collinear orders", "method": {"name": "r²SCAN+U+rVV10 (U = 1 eV on V)", "program": "dft", "known_error": "On oxides and halides with a U in our tests, it told rightly whether a magnet has a net moment or is an antiferromagnet in 158 of 184, missed measured ordered moments by 0.3 μB on average, and gave an order to 10 of 11 that really have none. Its competing phases and elements may have used any of our builds. Put on one zero, their energies agreed within 0.13 meV per atom in nine of ten, but about one magnetic run in fifty ended in another state."}, "notes": ["The moments are spins alone, and a site's is that within a sphere whose radius is about 0.4 of its atom's shortest bond.", "In our tests on five chlorides and bromides, the gap in r²SCAN with a U was up to 1.5 eV too narrow. We have tested no fluoride, whose gap may be several eV too narrow.", "With a U, an order of the d orbitals can distort a crystal far more than it really does."], "caution": "Some of these results are doubtful; see the notes after them.", "values": {"magnetic_order": "antiferromagnetic", "kind_of_order_is_decided_in_this_method": false, "net_moment_μB_per_formula_unit": 0.0, "site_moments_μB": {"V": [1.84, -1.84]}, "list_of_orders": [{"order": "the ground state's order (spins opposed in half of the V–V pairs at 7.24 Å, all at 7.34 Å and half at 7.38 Å)", "energy_meV_per_magnetic_atom": -0.4}, {"order": "spins opposed in half of the V–V pairs at 7.24 Å, none at 7.34 Å and half at 7.38 Å", "energy_meV_per_magnetic_atom": -0.3}, {"order": "spins opposed in none of the V–V pairs at 7.24 Å, all at 7.34 Å and all at 7.38 Å", "energy_meV_per_magnetic_atom": -0.1}, {"order": "parallel spins", "energy_meV_per_magnetic_atom": 0}, {"order": "spins opposed in all of the V–V pairs at 7.24 Å, all at 7.34 Å and none at 7.38 Å", "energy_meV_per_magnetic_atom": 0.1}]}, "structure": {"cell": {"a": 12.415, "b": 7.452, "c": 7.339, "beta": 124.62}, "sites": [["Li", "2a", 0, 0, 0], ["Li", "2a", 0.1868, 0, 0.8992], ["Li", "4b", 0.281, 0.1937, 0.3319], ["V", "2a", 0.4509, 0, 0.918], ["Br", "2a", 0.2126, 0, 0.5817], ["Br", "2a", 0.6823, 0, 0.2596], ["Br", "4b", 0.3923, 0.2443, 0.0941], ["Br", "4b", 0.4971, 0.2425, 0.7229], ["F", "2a", 0.1861, 0, 0.1489]], "relaxed_in": "r²SCAN+U+rVV10 (U = 1 eV on V)", "starting_structure": "a calculated one, made by putting other elements into a structure from the Materials Project or the Crystallography Open Database and relaxing it with the learned potential PET-OMat"}, "ground_state": {"method": "r²SCAN+U+rVV10", "program": "dft", "energy_above_hull_meV_per_atom": 61}, "notes_on_the_results": {"notes": ["By their coarse meshes of k-points, the list's energies can be several meV off.", "The crystal's relaxation began in space group F-43m with 12 atoms in the primitive cell, and didn't keep that symmetry.", "The magnetic order is undecided, since the lowest states are too close to rank with confidence. One of them has a net moment of 2.0 μB per formula unit, and the values are for another. Spins are opposed in half of the V–V pairs at 7.24 Å and in all at 7.34 Å. The spins form alternating (−1 1 1) layers, 5.2 Å apart. In the usual cubic axes of the undistorted crystal, they are (100) layers. With its spins parallel, the net moment is 2.00 μB per formula unit, which counts the spin outside the spheres too. The spins lie 7.2 Å or more apart and hardly couple, so they would be paramagnetic at all but the lowest temperatures.", "This is the lowest state found from seven collinear starts. The list's distances and energies, per V, are from rougher runs with fewer k-points, on the structure relaxed from parallel spins. With the full k-points, and relaxed only where that promised a gain, this state lies 0.4 meV per V below parallel spins. Relaxing this order promised next to no gain, so its structure is the one to which the parallel start relaxed. The gap depends on the order: in r²SCAN+U+rVV10 and on the same k-points, another state, with a net moment of 2.0 μB per formula unit, has a gap that is 0.15 eV narrower. The list leaves out further states, from +0.2 up.", "The electrons with a U may settle in several states, and this is the lowest that a search found in this cell. The orbitals with a U have less symmetry than the starting structure, and the atoms were free to follow. A run that starts from free atoms' orbitals, with high parallel spins, ends instead in a metal. That lies 35 meV per atom above the lowest state that a search of the orbitals finds, with both on a starting guess that a learned potential had relaxed and DFT hadn't."]}}